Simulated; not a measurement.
{"formula": "Ba3Tm4O9", "space_group": "R32", "property": "infrared spectrum", "method": {"name": "r²SCAN, from the harmonic vibrations at Γ and the Born charges", "program": "our DFT code", "known_error": "In our tests of r²SCAN on 200 measured infrared and Raman lines of 41 crystals, half of the frequencies were within 1.6% and nine in ten within 7%, soft ones worst, but no intensity was compared with a measurement; none of those tests used our PAW files with 4f in the core."}, "notes": ["By symmetry, the optical modes are 7A1, seen in Raman spectra alone; 8A2, seen in infrared spectra alone; and 15E, seen in both Raman and infrared spectra.", "Only a few kinds of bond are examined in naming a mode's motion, so it may also stretch others.", "The lines are at their harmonic, transverse frequencies. Stability away from Γ wasn't calculated. Intensities are areas, averaged over directions and for a mole of the formula as it's written. A relative one has the largest as 100, and is null where symmetry forbids the line. Brackets give the direction of the field that is absorbed. Only the main shares of the kinetic energy are given.", "The remaining notes are on the crystal's structure and ground state.", "A real form can lie above another if it is made at high pressure or temperature. DFT can also misrank two forms, as r²SCAN puts rutile above anatase, and hcp Co above bcc.", "Tm is calculated as trivalent, with its 4f electrons held in the core, so their moment and levels are left out. Its PAW file is pslibrary's, regenerated with an added f projector that was set by agreement with VASP.", "Tm's empty 4f level may really lie below the conduction band, and narrow the gap.", "The gap in r²SCAN is usually too narrow, unless a real 4f level lies inside it."], "caution": "Some of these results are doubtful; see the notes after them.", "structure": {"cell": {"a": 6.012, "c": 24.972}, "sites": [["Ba", "3a", 0, 0, 0], ["Ba", "6c", 0, 0, 0.418], ["Tm", "6c", 0, 0, 0.1571], ["Tm", "6c", 0, 0, 0.2819], ["O", "9d", 0.5519, 0, 0], ["O", "18f", 0.0129, 0.4593, 0.4438]], "relaxed_in": "r²SCAN", "starting_structure": "a measured one from the Crystallography Open Database"}, "values": {"infrared_active_lines": 23, "strongest_line_cm-1": 254, "its_intensity_km_per_mol": 3318, "total_intensity_km_per_mol": 12234, "highest_polar_longitudinal_frequency_cm-1": 693, "lines": [{"frequency_cm-1": 22, "symmetry": "A2 (∥ c)", "relative_intensity": 4, "raman_active": false, "kinetic_energy": "Ba 75%, O 18%"}, {"frequency_cm-1": 75, "symmetry": "E (⊥ c)", "relative_intensity": 11, "raman_active": true, "kinetic_energy": "Ba 41%, Tm 38%, O 21%"}, {"frequency_cm-1": 79, "symmetry": "E (⊥ c)", "relative_intensity": 0, "raman_active": true, "kinetic_energy": "Ba 83%, Tm 16%"}, {"frequency_cm-1": 83, "symmetry": "A2 (∥ c)", "relative_intensity": 2, "raman_active": false, "kinetic_energy": "O 84%, Ba 16%"}, {"frequency_cm-1": 104, "symmetry": "E (⊥ c)", "relative_intensity": 5, "raman_active": true, "kinetic_energy": "Ba 90%"}, {"frequency_cm-1": 109, "symmetry": "A1", "relative_intensity": null, "raman_active": true, "kinetic_energy": "Ba 70%, Tm 28%"}, {"frequency_cm-1": 121, "symmetry": "A2 (∥ c)", "relative_intensity": 2, "raman_active": false, "kinetic_energy": "Ba 73%, Tm 21%"}, {"frequency_cm-1": 130, "symmetry": "A1", "relative_intensity": null, "raman_active": true, "kinetic_energy": "Tm 75%, O 16%"}, {"frequency_cm-1": 131, "symmetry": "E (⊥ c)", "relative_intensity": 6, "raman_active": true, "kinetic_energy": "Tm 54%, Ba 31%, O 15%"}, {"frequency_cm-1": 136, "symmetry": "E (⊥ c)", "relative_intensity": 1, "raman_active": true, "kinetic_energy": "Tm 58%, O 28%"}, {"frequency_cm-1": 163, "symmetry": "A1", "relative_intensity": null, "raman_active": true, "kinetic_energy": "O 83%"}, {"frequency_cm-1": 164, "symmetry": "E (⊥ c)", "relative_intensity": 5, "raman_active": true, "kinetic_energy": "O 75%, Tm 24%"}, {"frequency_cm-1": 191, "symmetry": "E (⊥ c)", "relative_intensity": 2, "raman_active": true, "kinetic_energy": "Tm 95%"}, {"frequency_cm-1": 191, "symmetry": "A1", "relative_intensity": null, "raman_active": true, "kinetic_energy": "Tm 57%, O 32%"}, {"frequency_cm-1": 192, "symmetry": "A2 (∥ c)", "relative_intensity": 2, "raman_active": false, "kinetic_energy": "Tm 92%"}, {"frequency_cm-1": 208, "symmetry": "E (⊥ c)", "relative_intensity": 0, "raman_active": true, "kinetic_energy": "O 71%, Tm 25%"}, {"frequency_cm-1": 215, "symmetry": "A1", "relative_intensity": null, "raman_active": true, "kinetic_energy": "O 71%, Tm 26%"}, {"frequency_cm-1": 230, "symmetry": "E (⊥ c)", "relative_intensity": 51, "raman_active": true, "kinetic_energy": "O 90%"}, {"frequency_cm-1": 254, "symmetry": "A2 (∥ c)", "relative_intensity": 100, "raman_active": false, "kinetic_energy": "O 81%, Tm 17%", "motion": "stretches Tm–O"}, {"frequency_cm-1": 278, "symmetry": "E (⊥ c)", "relative_intensity": 66, "raman_active": true, "kinetic_energy": "O 89%"}, {"frequency_cm-1": 329, "symmetry": "E (⊥ c)", "relative_intensity": 1, "raman_active": true, "kinetic_energy": "O 97%"}, {"frequency_cm-1": 346, "symmetry": "E (⊥ c)", "relative_intensity": 0, "raman_active": true, "kinetic_energy": "O 99%", "motion": "stretches Tm–O"}, {"frequency_cm-1": 408, "symmetry": "A2 (∥ c)", "relative_intensity": 1, "raman_active": false, "kinetic_energy": "O 94%"}, {"frequency_cm-1": 411, "symmetry": "A1", "relative_intensity": null, "raman_active": true, "kinetic_energy": "O 99%", "motion": "stretches Tm–O"}, {"frequency_cm-1": 460, "symmetry": "E (⊥ c)", "relative_intensity": 85, "raman_active": true, "kinetic_energy": "O 97%", "motion": "stretches Tm–O"}, {"frequency_cm-1": 509, "symmetry": "E (⊥ c)", "relative_intensity": 0, "raman_active": true, "kinetic_energy": "O 99%", "motion": "stretches Tm–O"}, {"frequency_cm-1": 518, "symmetry": "E (⊥ c)", "relative_intensity": 4, "raman_active": true, "kinetic_energy": "O 99%", "motion": "stretches Tm–O"}, {"frequency_cm-1": 570, "symmetry": "A2 (∥ c)", "relative_intensity": 20, "raman_active": false, "kinetic_energy": "O 99%", "motion": "stretches Tm–O"}, {"frequency_cm-1": 632, "symmetry": "A1", "relative_intensity": null, "raman_active": true, "kinetic_energy": "O 99%", "motion": "stretches Tm–O"}, {"frequency_cm-1": 692, "symmetry": "A2 (∥ c)", "relative_intensity": 0, "raman_active": false, "kinetic_energy": "O 99%", "motion": "stretches Tm–O"}]}, "ground_state": {"method": "r²SCAN", "program": "our DFT code", "energy_above_hull_meV_per_atom": 10, "magnetic_order_without_4f_moments": "none"}, "notes_on_the_results": {"notes": ["The second strongest line, at 460 cm⁻¹, is 85% as strong as the strongest, so a small error could make them change places.", "The Born charges, as means over directions and each element's atoms, are 2.70 for Ba, 3.60 for Tm and −2.50 for O. A line's dipole needn't follow from the mean Born charges, since their principal values run from −3.35 to −1.80 for O.", "The polar mode at 22 cm⁻¹ is so soft that a small error in the forces would move it far.", "The remaining notes are on the crystal's structure and ground state.", "The crystal's relaxation began in space group R3 with 16 atoms in the primitive cell, and ended within 0.03 Å of the higher symmetry of space group R32.", "The crystal lies 10 meV per atom above another structure of this formula, one from our own calculations in space group R3."]}, "run_times": {"this_property": ["Our DFT code, r²SCAN DFPT Γ-point phonons, permittivity and Born charges with their ground state (16 atoms, 49 k-points, 64-point k-mesh for the field's response in a reduced basis): 9.2 min on 16 vCPUs (AMD EPYC)."]}}